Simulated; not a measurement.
{"material": "amorphous Hf₀.₅Si₀.₅O₁.₄₅N₀.₃₆ on 4H-SiC", "family": "amorphous insulators on GaN and silicon carbide", "design": {"channel": "4H-SiC", "host": "Si", "guest": "Hf", "share": 0.5, "nitrogen": 0.2}, "what": "one cell of amorphous Hf₀.₅Si₀.₅O₁.₄₅N₀.₃₆", "formula": "Hf19N14O55Si19", "method": "Quenched from the melt with the learned potential PET-MAD, which also gave the vibrations, and relaxed with its cell in r²SCAN (our DFT code). The gap with vibrations is from one snapshot, so its difference from the gap at rest is noisy. A gap is at Γ. It passes over one filled level for every 20 anions, and up to as many empty ones that are spread over fewer than ten atoms. The optical permittivity is from r²SCAN in VASP.", "check_against_measurements": {"summary": "Barriers for holes were compared with 18 photoemission values from three groups, mostly of simple oxides on GaN. A change of insulator within one group's values was 0.63 eV off, against 1.03 eV for predicting no change, but among the metal oxides alone it was hardly better than predicting no change. Barriers for electrons failed the same check (1.6 eV off, no better than no change), and oxynitrides, the interface's own dipole and the other properties are unchecked.", "properties": {"barrier for holes": {"bar": "missed, with an error in a change of 0.63 eV, where 0.5 was allowed and predicting no change gives 1.03", "least_change_taken_as_resolved": "0.65 eV"}}, "failed": {"barrier for electrons": "an error in a change of 1.63 eV, against a bar of 0.50 and 1.60 for predicting no change"}}, "known_limit": "Against 12 measured cases on GaN and SiC, ten of this method's conduction edges were within about 0.8 eV, as often high as low. MgO's was about 3 eV too low, and that of an oxide of Al and Ti 1.5 eV too high. So a change in the barrier for electrons between insulators was no better than predicting none.", "caveats": ["By our own rule, a cell is partly crystallised if its cations' strongest Bragg peak is over half a perfect crystal's. Glassy ones have 0.15 to 0.4 of it, and some lie between.", "The hybrid's gaps of these glasses can miss those of real films by about 2 eV either way. Silica's is 9.9 eV against a measured 8.9 (Afanas'ev and Stesmans, 2000), and MgO's barriers on GaN are 2.3 eV for holes and 0.1 for electrons, against a measured 1.2 and 2.8 (Supardan and colleagues, 2019)."], "quench_ps": 13.8, "partly_crystallised": false, "density_g_cm3": 5.697, "optical_permittivity_zz": 3.465, "gap_ev": {"r2scan": 3.858, "hse06": 4.793, "dielectric_dependent_pbe0": 5.889, "dielectric_dependent_pbe0_with_vibrations": 5.796}, "cations": {"Hf": {"anions_around": 5.895, "median_bond_angstrom": 2.112}, "Si": {"anions_around": 4.0, "median_bond_angstrom": 1.645}}, "largest_force_left_ev_angstrom": 0.031, "structure_from_learned_potential": {"lattice_angstrom": [[11.382, 0.0, 0.0], [0.0, 11.382, 0.0], [0.0, 0.0, 11.382]], "sites_fractional": [["Si", 0.8188, 0.5015, 0.5436], ["Hf", 0.7249, 0.424, 0.8068], ["Si", 0.8887, 0.4456, 0.0575], ["O", 0.7678, 0.3654, 0.5088], ["Hf", 0.1436, 0.7435, 0.0108], ["O", 0.1898, 0.1693, 0.4429], ["Hf", 0.4084, 0.4845, 0.3237], ["Si", 0.3209, 0.5518, 0.1006], ["O", 0.4959, 0.1712, 0.5258], ["N", 0.2046, 0.3815, 0.829], ["O", 0.3541, 0.3467, 0.4148], ["Si", 0.5603, 0.0753, 0.8827], ["O", 0.0327, 0.0288, 0.5166], ["O", 0.0125, 0.3931, 0.013], ["O", 0.8928, 0.9568, 0.8438], ["O", 0.9675, 0.2512, 0.4684], ["O", 0.0901, 0.6147, 0.3659], ["N", 0.7686, 0.6006, 0.4427], ["Hf", 0.2346, 0.7274, 0.348], ["Si", 0.2245, 0.305, 0.4457], ["Hf", 0.8862, 0.1363, 0.8381], ["Hf", 0.798, 0.6949, 0.9991], ["O", 0.9737, 0.7964, 0.0281], ["O", 0.8812, 0.212, 0.6666], ["Si", 0.9923, 0.3185, 0.3452], ["N", 0.3976, 0.5685, 0.9732], ["O", 0.1374, 0.772, 0.1995], ["Hf", 0.0831, 0.0586, 0.3361], ["Si", 0.8409, 0.8432, 0.7649], ["O", 0.904, 0.7567, 0.2761], ["O", 0.9149, 0.8302, 0.6441], ["Si", 0.5028, 0.862, 0.3719], ["N", 0.8839, 0.4124, 0.3175], ["N", 0.3632, 0.422, 0.1672], ["O", 0.2892, 0.9969, 0.8579], ["O", 0.5947, 0.7521, 0.3533], ["Si", 0.9139, 0.1971, 0.1336], ["O", 0.8828, 0.5697, 0.1367], ["Si", 0.5197, 0.5828, 0.8951], ["Si", 0.6044, 0.1152, 0.4529], ["O", 0.963, 0.5182, 0.535], ["O", 0.3026, 0.5789, 0.4373], ["O", 0.8553, 0.7263, 0.841], ["N", 0.8225, 0.3246, 0.1237], ["Si", 0.7587, 0.249, 0.5976], ["Si", 0.4353, 0.1678, 0.6537], ["O", 0.6718, 0.2967, 0.6966], ["O", 0.1676, 0.9225, 0.6864], ["N", 0.623, 0.6831, 0.9324], ["O", 0.5234, 0.1141, 0.7515], ["Hf", 0.1159, 0.2721, 0.9394], ["O", 0.4107, 0.1544, 0.2477], ["O", 0.7189, 0.1254, 0.5391], ["O", 0.1836, 0.7178, 0.5496], ["O", 0.5933, 0.3161, 0.1461], ["O", 0.3919, 0.844, 0.6983], ["O", 0.8129, 0.5042, 0.9484], ["N", 0.1858, 0.5756, 0.0428], ["O", 0.6452, 0.2058, 0.3494], ["O", 0.5908, 0.5047, 0.3288], ["Hf", 0.0569, 0.1865, 0.5998], ["O", 0.0877, 0.8558, 0.3872], ["O", 0.7558, 0.8528, 0.0586], ["Hf", 0.065, 0.8588, 0.5704], ["Si", 0.2995, 0.9548, 0.722], ["Hf", 0.5607, 0.8063, 0.8154], ["N", 0.9871, 0.969, 0.2077], ["O", 0.3538, 0.0333, 0.0777], ["O", 0.5724, 0.9769, 0.4269], ["O", 0.3842, 0.2959, 0.6867], ["O", 0.7027, 0.0818, 0.9029], ["O", 0.5265, 0.615, 0.5219], ["Hf", 0.378, 0.6732, 0.6027], ["Si", 0.0181, 0.8344, 0.255], ["Hf", 0.2473, 0.5552, 0.8659], ["Si", 0.2683, 0.3814, 0.6958], ["O", 0.3279, 0.0728, 0.6454], ["N", 0.5038, 0.9421, 0.9182], ["O", 0.5689, 0.4526, 0.8654], ["O", 0.1259, 0.3836, 0.3692], ["N", 0.9658, 0.1428, 0.001], ["N", 0.0103, 0.2075, 0.2464], ["O", 0.4729, 0.6487, 0.766], ["O", 0.4483, 0.9138, 0.2505], ["O", 0.7017, 0.8648, 0.7374], ["Hf", 0.8928, 0.9536, 0.0521], ["Hf", 0.4065, 0.2566, 0.107], ["Hf", 0.7081, 0.3541, 0.2856], ["Si", 0.362, 0.9423, 0.9689], ["N", 0.2811, 0.5319, 0.6666], ["O", 0.7908, 0.2821, 0.8938], ["O", 0.386, 0.8046, 0.4398], ["O", 0.3018, 0.8226, 0.0085], ["N", 0.1725, 0.3437, 0.5841], ["O", 0.2369, 0.9998, 0.2797], ["Hf", 0.6951, 0.2198, 0.0348], ["Hf", 0.9173, 0.5888, 0.3233], ["O", 0.5209, 0.1815, 0.976], ["O", 0.058, 0.1776, 0.784], ["Hf", 0.1398, 0.5333, 0.525], ["O", 0.3423, 0.6368, 0.2251], ["Si", 0.6247, 0.6257, 0.4178], ["Si", 0.3615, 0.0238, 0.22], ["O", 0.1554, 0.6988, 0.8415], ["O", 0.7928, 0.1067, 0.1368], ["O", 0.2497, 0.2381, 0.0371], ["O", 0.7813, 0.5229, 0.6774]]}, "structure_after_r2scan": {"lattice_angstrom": [[11.054, 0.088, 0.026], [0.088, 11.335, -0.078], [0.026, -0.078, 11.635]], "sites_fractional": [["Si", 0.8202, 0.5024, 0.5442], ["Hf", 0.7301, 0.4279, 0.8022], ["Si", 0.8941, 0.4525, 0.051], ["O", 0.7716, 0.3653, 0.507], ["Hf", 0.1439, 0.7505, 0.0138], ["O", 0.2056, 0.1582, 0.4451], ["Hf", 0.4061, 0.4811, 0.3211], ["Si", 0.3133, 0.5464, 0.1031], ["O", 0.4933, 0.1601, 0.5371], ["N", 0.2062, 0.3939, 0.8261], ["O", 0.3663, 0.3452, 0.4175], ["Si", 0.5663, 0.0721, 0.8883], ["O", 0.0312, 0.0255, 0.5192], ["O", 0.0204, 0.391, 0.0125], ["O", 0.8861, 0.9693, 0.7805], ["O", 0.9806, 0.2285, 0.4496], ["O", 0.085, 0.6102, 0.3681], ["N", 0.7743, 0.6009, 0.4436], ["Hf", 0.2304, 0.7267, 0.3475], ["Si", 0.2369, 0.2948, 0.4496], ["Hf", 0.8918, 0.1344, 0.8327], ["Hf", 0.8026, 0.705, 0.9908], ["O", 0.9711, 0.8158, 0.0237], ["O", 0.8901, 0.2217, 0.6617], ["Si", 0.9999, 0.3169, 0.3407], ["N", 0.404, 0.5625, 0.9881], ["O", 0.1263, 0.7702, 0.2017], ["Hf", 0.0721, 0.0674, 0.3418], ["Si", 0.8332, 0.841, 0.7405], ["O", 0.8906, 0.7576, 0.2783], ["O", 0.9048, 0.8029, 0.6232], ["Si", 0.5015, 0.8628, 0.3723], ["N", 0.8861, 0.4103, 0.3179], ["N", 0.3502, 0.4161, 0.1709], ["O", 0.2768, 0.9851, 0.869], ["O", 0.5928, 0.7483, 0.3535], ["Si", 0.9226, 0.2084, 0.1262], ["O", 0.8853, 0.5749, 0.1317], ["Si", 0.5212, 0.5802, 0.9039], ["Si", 0.6048, 0.1133, 0.4572], ["O", 0.968, 0.5062, 0.5486], ["O", 0.307, 0.5805, 0.4354], ["O", 0.8579, 0.7445, 0.8375], ["N", 0.8259, 0.3353, 0.1172], ["Si", 0.7618, 0.2521, 0.5952], ["Si", 0.4402, 0.1654, 0.6662], ["O", 0.6725, 0.3008, 0.6931], ["O", 0.1574, 0.9238, 0.6881], ["N", 0.6268, 0.6835, 0.9219], ["O", 0.5353, 0.1122, 0.7586], ["Hf", 0.1245, 0.2761, 0.9273], ["O", 0.3993, 0.1553, 0.2519], ["O", 0.725, 0.1266, 0.5377], ["O", 0.1834, 0.7172, 0.5473], ["O", 0.591, 0.3147, 0.1507], ["O", 0.3862, 0.843, 0.7013], ["O", 0.8244, 0.511, 0.9399], ["N", 0.1817, 0.5801, 0.0363], ["O", 0.6378, 0.2068, 0.3563], ["O", 0.5921, 0.5033, 0.3334], ["Hf", 0.0644, 0.1803, 0.6005], ["O", 0.0818, 0.8511, 0.3902], ["O", 0.7452, 0.854, 0.0641], ["Hf", 0.0592, 0.8559, 0.5683], ["Si", 0.2896, 0.9536, 0.7325], ["Hf", 0.5492, 0.8015, 0.8104], ["N", 0.9683, 0.9716, 0.2254], ["O", 0.3567, 0.0349, 0.0819], ["O", 0.576, 0.9746, 0.4272], ["O", 0.3926, 0.298, 0.6946], ["O", 0.7126, 0.0757, 0.9161], ["O", 0.5317, 0.6229, 0.5301], ["Hf", 0.3706, 0.6741, 0.5995], ["Si", 0.0078, 0.8357, 0.2637], ["Hf", 0.2618, 0.5676, 0.8632], ["Si", 0.271, 0.3834, 0.6956], ["O", 0.324, 0.0768, 0.6687], ["N", 0.5046, 0.9405, 0.9175], ["O", 0.573, 0.4496, 0.8691], ["O", 0.1355, 0.3793, 0.376], ["N", 0.9626, 0.1366, 0.9979], ["N", 0.0233, 0.2137, 0.2347], ["O", 0.4481, 0.6413, 0.784], ["O", 0.4476, 0.9149, 0.2533], ["O", 0.6868, 0.8518, 0.7213], ["Hf", 0.8777, 0.9638, 0.074], ["Hf", 0.4059, 0.2519, 0.1114], ["Hf", 0.7074, 0.3487, 0.2867], ["Si", 0.3621, 0.9412, 0.9755], ["N", 0.2791, 0.5313, 0.6596], ["O", 0.7922, 0.2833, 0.8867], ["O", 0.3807, 0.8089, 0.4383], ["O", 0.3088, 0.8217, 0.0231], ["N", 0.1799, 0.3353, 0.5841], ["O", 0.2243, 0.9965, 0.2737], ["Hf", 0.699, 0.2284, 0.0303], ["Hf", 0.9149, 0.5885, 0.3135], ["O", 0.5234, 0.181, 0.9776], ["O", 0.0675, 0.1776, 0.7806], ["Hf", 0.1418, 0.5251, 0.5221], ["O", 0.3342, 0.6319, 0.2255], ["Si", 0.6265, 0.6263, 0.4221], ["Si", 0.3547, 0.023, 0.2221], ["O", 0.1664, 0.7127, 0.8474], ["O", 0.7923, 0.1247, 0.1456], ["O", 0.2606, 0.2358, 0.0183], ["O", 0.7728, 0.5286, 0.6727]]}, "run_times": ["r²SCAN and HSE06 on the channel's crystal in our DFT code (8 atoms): 8 s on 16 vCPUs (Intel Xeon).", "melt, quench and vibrations of the glass with PET-MAD, 6 runs (107 atoms): 2,197 to 2,683 s each on 4 vCPUs (AMD EPYC).", "r²SCAN relaxation of the glass in our DFT code, 6 runs (107 atoms): 166 to 1,080 s each on 16 vCPUs (AMD EPYC, Intel Xeon).", "levels of the glass in our DFT code, once with HSE06 and twice with dielectric-dependent PBE0, 6 runs (107 atoms): 377 to 903 s each on 16 vCPUs (AMD EPYC, Intel Xeon).", "melt and quench of the insulator on the channel with PET-MAD, 10 runs (286 atoms): 690 to 2,000 s each on 16 vCPUs (AMD EPYC, Intel Xeon).", "r²SCAN relaxation of the stack in our DFT code, 10 runs (382 atoms): 276 to 646 s each on 16 vCPUs (AMD EPYC, Intel Xeon)."]}